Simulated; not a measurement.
{"formula": "Cs2NaGaCl6", "space_group": "P-3m1", "property": "orbital make-up of the electronic states", "method": {"name": "r²SCAN+rVV10, with Löwdin's projections of the states", "program": "our DFT code", "known_error": "In our tests on 61 crystals, our DFT code and VASP agreed within 0.05 eV on a centre and 1 point on a share nine times in ten, but another choice of orbitals often changes a share by 10 to 60% of itself, and typically moves a centre by 0.1 eV, or by 0.3 for an early metal's d and 0.7 for a metal's p."}, "notes": ["Our DFT code projects the states on free atoms' orbitals, made orthogonal by Löwdin's method, and our own script averages over energy, so counts and shares are approximate.", "A shell's centre is the mean energy of the middle 80% of its filled states, over all its element's atoms, and its marks are the means around their 10% and 90% points. Its count includes its share of the bonds, so a formally empty shell has one too.", "Energies are from the valence-band top, and states are counted down to −17 eV. A shell may have gaps between its marks, so its centre is a mean and needn't be a level. Weight in a distant band can pull a mark far out, and the centre too.", "The shares of the highest filled and the lowest empty state are means over any states that are degenerate with them. Those within 0.3 eV can differ, since a flatter band nearby can outweigh that state.", "The rest of the states lies in shells that aren't named, such as most elements' outer s, or in no orbital, as between the atoms. Most metals' empty p shells aren't projected on, so their neighbours' counts and shares take in part of that weight.", "The empty d shell of Cs isn't projected on, so the other atoms' shares take in part of that weight.", "These states are calculated without spin–orbit coupling, which would split Cs 5p.", "The remaining notes are on the crystal's structure and ground state.", "The gap of a halide in r²SCAN+rVV10 is typically 25 to 35% too narrow, by our tests."], "caution": "The crystal's structure or ground state is in some doubt; see the notes after the results.", "structure": {"cell": {"a": 7.149, "c": 6.375}, "sites": [["Cs", "2d", "1/3", "2/3", 0.2546], ["Na", "1a", 0, 0, 0], ["Ga", "1b", 0, 0, 0.5], ["Cl", "6i", 0.1586, 0.8414, 0.714]], "relaxed_in": "r²SCAN+rVV10", "starting_structure": "a calculated one from the Alexandria database"}, "values": {"filled_shells": {"Cs 5p": {"electrons_per_atom": 6.0, "centre_eV": -5.9, "lower_mark_eV": -6.0, "upper_mark_eV": -5.6}, "Ga 4s": {"electrons_per_atom": 0.9, "centre_eV": -6.6, "lower_mark_eV": -14.3, "upper_mark_eV": -5.0}, "Ga 4p": {"electrons_per_atom": 1.6, "centre_eV": null, "lower_mark_eV": null, "upper_mark_eV": -2.6}, "Cl 3p": {"electrons_per_atom": 5.6, "centre_eV": -1.16, "lower_mark_eV": -3.1, "upper_mark_eV": -0.3}}, "shares_within_0.3_eV_of_the_valence_band_top_percent": {"Cl 3p": 99, "the rest": 1}, "shares_within_0.3_eV_of_the_conduction_band_bottom_percent": {"Ga 4s": 45, "Cl 3p": 35, "the rest": 20}, "shares_of_the_highest_filled_state_percent": {"Cl 3p": 100}, "shares_of_the_lowest_empty_state_percent": {"Ga 4s": 40, "Cl 3p": 31, "the rest": 29}}, "ground_state": {"method": "r²SCAN+rVV10", "program": "our DFT code", "energy_above_hull_meV_per_atom": 21, "magnetic_order": "none"}, "notes_on_the_results": {"notes": ["Part of Ga 4p lies far down, among the s bands, which pull its lower mark down to −13.6 eV, and can pull its centre too, which comes out at −7.15 eV, so neither is given as a value.", "The highest energy at which Cs 5p holds most of the states is −5.78 eV, and the next band begins 0.50 eV above that.", "The remaining notes are on the crystal's structure and ground state.", "Another structure of this formula, one from the Materials Project in space group Fm-3m, lies 15 meV per atom below the crystal."]}, "run_times": {"this_property": ["Our DFT code, r²SCAN+rVV10 single point with density of states (10 atoms, 4×4×4 k-mesh, 9×9×9 k-mesh for the density of states): 18 s on 16 vCPUs (Intel Xeon)."]}}